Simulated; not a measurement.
{"formula": "Sr2Cu2In3", "space_group": "C2/m", "property": "orbital make-up of the electronic states", "method": {"name": "r²SCAN, with Löwdin's projections of the states", "program": "our DFT code", "known_error": "In our tests on 61 crystals, our DFT code and VASP agreed within 0.05 eV on a centre and 1 point on a share nine times in ten, but another choice of orbitals often changes a share by 10 to 60% of itself, and typically moves a centre by 0.1 eV, or by 0.3 for an early metal's d and 0.7 for a metal's p."}, "notes": ["Our DFT code projects the states on free atoms' orbitals, made orthogonal by Löwdin's method, and our own script averages over energy, so counts and shares are approximate.", "A shell's centre is the mean energy of the middle 80% of its filled states, over all its element's atoms, and its marks are the means around their 10% and 90% points. Its count includes its share of the bonds, so a formally empty shell has one too.", "Energies are from the Fermi level, and states are counted down to −12 eV, or −17 for In 5s and In 5p. A shell may have gaps between its marks, so its centre is a mean and needn't be a level. Weight in a distant band can pull a mark far out, and the centre too.", "Densities of states are of both spins, and are converged to about 5%, except beside narrow peaks and in dips. Those at the Fermi level are averaged over about 0.1 eV, so beside a steep edge they take in its tail.", "The rest of the states lies in shells that aren't named, such as most elements' outer s, or in no orbital, as between the atoms. Most metals' empty p shells aren't projected on, so their neighbours' counts and shares take in part of that weight.", "The empty d shell of Sr is projected on for the shares, and not for the counts.", "The d shell of Sr is wide enough to take in part of the neighbours' states, so its weight at the Fermi level can be too high.", "These states are calculated without spin–orbit coupling, which would split In 5p."], "structure": {"cell": {"a": 11.529, "b": 4.441, "c": 7.919, "beta": 120.95}, "sites": [["Sr", "4i", 0.3646, 0, 0.2273], ["Cu", "4i", 0.3704, 0, 0.8034], ["In", "2a", 0, 0, 0], ["In", "4i", 0.1442, 0, 0.4449]], "relaxed_in": "r²SCAN", "starting_structure": "a calculated one from the Alexandria database"}, "values": {"filled_shells": {"Cu 3d": {"electrons_per_atom": 9.8, "centre_eV": -3.12, "lower_mark_eV": -3.6, "upper_mark_eV": -2.6}, "In 5s": {"electrons_per_atom": 1.3, "centre_eV": -5.6, "lower_mark_eV": -8.1, "upper_mark_eV": -1.6}, "In 5p": {"electrons_per_atom": 2.7, "centre_eV": -2.48, "lower_mark_eV": -6.1, "upper_mark_eV": -0.4}}, "states_at_the_fermi_level_per_eV_per_atom": 0.44, "mean_states_per_eV_per_atom_in_ranges_from_the_fermi_level": {"−1.5 to 0 eV": 0.44, "−0.3 to 0 eV": 0.42, "0 to 0.3 eV": 0.41, "0 to 1.5 eV": 0.48}, "shares_at_the_fermi_level_percent": {"In 5p": 44, "Sr 4d": 32, "Cu 3d": 6, "In 5s": 6, "the rest": 11}, "states_at_the_fermi_level_per_eV_per_atom_of_its_element": {"Sr 4d": 0.49, "Cu 3d": 0.097, "In 5s": 0.061, "In 5p": 0.45}}, "ground_state": {"method": "r²SCAN", "program": "our DFT code", "energy_above_hull_meV_per_atom": 115, "magnetic_order": "none"}, "notes_on_the_results": {"notes": ["Within 1.5 eV of the Fermi level the density of states, per eV and atom and averaged over about 0.1 eV, is highest (0.67) at +1.45 eV. Within 1.5 eV of the Fermi level it is lowest (0.33) at −1.30 eV."]}, "run_times": {"this_property": ["Our DFT code, r²SCAN single point with density of states, 2 runs (7 atoms, 9×9×9 k-mesh, 17×17×17 k-mesh for the density of states): 54 to 79 s each on 16 vCPUs (AMD EPYC).", "Of these, the runs added for the analysis of the shells (methods run: r²SCAN) used 14 vCPU-minutes.", "Of these, the runs added for the analysis of the Fermi level (methods run: r²SCAN) used 21 vCPU-minutes.", "A calculation may also rest on runs that weren't added for it."]}}